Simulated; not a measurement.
{"formula": "TlZrTaO6", "space_group": "P4_2nm", "property": "refractive index and optical absorption", "method": {"name": "r²SCAN by independent particles, moved to HSE06's gap, without excitons, local fields, phonons or spin–orbit coupling", "program": "dft", "known_error": "In our tests on 54 crystals with direct gaps over 1.2 eV, it missed the refractive index measured below the gap by 3% on average, while Abbe numbers were about a quarter too high, and absorption near the edge was often only half the measured."}, "notes": ["If p, d or f levels of Tl form a band edge, spin–orbit coupling mixes them, which can brighten a weak or forbidden transition, though not one that parity forbids, and can shrink the spread between polarisations.", "The onsets share the error of HSE06's gap. In our tests on 25 oxides of early transition metals to which it gave 2 to 4 eV, HSE06 missed the measured gap, mostly an edge of absorption, by 0.4 eV on average, and was usually too wide.", "The remaining notes are on the crystal's structure and ground state.", "The gap in r²SCAN is typically 20 to 30% too narrow, by our tests."], "values": {"refractive_index_at_long_wavelengths": 2.18, "electronic_permittivity": 4.77, "refractive_index_at_589_nm": 2.25, "refractive_index_at_589_nm_by_polarisation": {"across c": 2.23, "along c": 2.3}, "birefringence_at_long_wavelengths": 0.074, "birefringence_at_589_nm": 0.072, "abbe_number": 23, "onset_of_direct_absorption_at_1_per_μm_eV": 3.93, "onset_above_band_gap_eV": 0.6, "onset_of_direct_absorption_at_10_per_μm_eV": 4.6, "direct_absorption_at_589_nm_per_μm": 0, "efficiency_of_an_ideal_solar_cell_0.5_μm_thick_by_direct_absorption_percent": 0.2}, "structure": {"cell": {"a": 4.898, "c": 9.749}, "sites": [["Tl", "2a", 0, 0, 0], ["Zr", "2a", 0, 0, 0.3309], ["Ta", "2a", 0, 0, 0.666], ["O", "4c", 0.1815, 0.1815, 0.5064], ["O", "4c", 0.1994, 0.1994, 0.8129], ["O", "4c", 0.2133, 0.2133, 0.1775]], "relaxed_in": "r²SCAN", "starting_structure": "a calculated one from the Alexandria database"}, "ground_state": {"method": "r²SCAN", "program": "dft", "energy_above_hull_meV_per_atom": 57, "magnetic_order": "none"}, "notes_on_the_results": {"notes": ["Every transition is moved up by 1.06 eV, which makes the least direct gap 3.32 eV, as in HSE06. That is also its band gap.", "The transition across r²SCAN's least direct gap, at Γ, is forbidden or nearly so: its Kane energy 2|p|²/m is under 0.01 eV. The first transition at that point whose mean Kane energy is 1 eV or more lies 1.47 eV higher.", "Direct absorption that is under 1 per μm, but can still matter in a thick piece, begins at the least direct gap of 3.32 eV.", "Some polarisation reaches 1 per μm at 3.89 eV, and at 4.22 eV all of them do, a spread of 0.33 eV. By axis, it is first reached at 3.89 eV across c and 4.22 eV along c.", "Up to 10 eV, the mean ε₂, smoothed by 0.1 eV, has peaks of 8.1 at 6.7 eV and 3.4 at 9.3 eV."]}, "run_times": {"this_property": ["HSE06 single point with band energies (18 atoms, 75 k-points, bands at 5 k-points): 80 s on 16 vCPUs (Intel Xeon).", "r²SCAN single point with independent-particle optics (18 atoms, 64 k-points, 146 bands, k·p interpolation between the k-points): 91 s on 4 vCPUs (Intel Xeon).", "r²SCAN single point with independent-particle optics (18 atoms, 64 k-points, 1 k-point for the optics, 46 empty bands): 28 s on 4 vCPUs (Intel Xeon).", "Together these used 29 vCPU-minutes."]}}